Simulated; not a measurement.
{"formula": "LaPtAl", "space_group": "Pnma", "property": "plasma frequency and Fermi velocity", "method": {"name": "r²SCAN", "program": "The DFT code and BoltzTraP2 26.3.1", "known_error": "In our tests on 28 metals, its plasma frequencies missed the measured ones by 13% in the median and were mostly too high, most of all in the magnets Fe and FeSn, at 1.7 and 2.6 times the measured."}, "notes": ["BoltzTraP2 interpolated the bands from 2394 irreducible k-points. The sums over the Fermi surface are at 300 K, without spin–orbit coupling. The plasma frequency is Drude's, unscreened. All electrons are taken to have one mean free path λ, which isn't calculated. Correlations that make electrons heavier are left out."], "caution": "Some of these results are doubtful; see the notes after them.", "structure": {"cell": {"a": 7.298, "b": 4.567, "c": 7.838}, "sites": [["La", "4c", 0.0384, 0.25, 0.1755], ["Pt", "4c", 0.2874, 0.25, 0.8822], ["Al", "4c", 0.1383, 0.25, 0.5659]], "relaxed_in": "r²SCAN", "starting_structure": "a calculated one from the Materials Project"}, "values": {"plasma_frequency_eV": 2.56, "rms_fermi_velocity_1e5_m_per_s": 3.57, "resistivity_times_mean_free_path_1e-16_ohm_m2": 30.9, "lowest_plasma_frequency_eV": 2.05, "highest_plasma_frequency_eV": 2.91, "resistivity_times_mean_free_path_along_best_axis_1e-16_ohm_m2": 26.9, "resistivity_times_mean_free_path_along_worst_axis_1e-16_ohm_m2": 41.4}, "ground_state": {"method": "r²SCAN", "program": "dft", "energy_above_hull_meV_per_atom": 0, "magnetic_order": "none"}, "notes_on_the_results": {"notes": ["The plasma frequency is 2.91 eV along b, 2.64 along a and 2.05 along c, with a root mean square of 2.56.", "The resistivity times λ is 26.9 × 10⁻¹⁶ Ω m² along a, 27.9 along b and 41.4 along c, with a harmonic mean of 30.9.", "These figures aren't quite converged: between the two densest k-meshes that were used, the lowest, the middle and the highest plasma frequency differ by 0.03, 0.08 and 0.12 eV, and their root mean square by 3%.", "A check of the slopes at some points suggests that the interpolation makes the plasma frequency about 4% too low."]}, "run_times": {"this_property": ["r²SCAN single point with band energies, 10 runs (12 atoms, 168 k-points): from 9 s (bands at 150 k-points) to 69 s (bands at 924 k-points) on 16 vCPUs, summing to 4.7 min.", "BoltzTraP2, band interpolation and Boltzmann transport, 5 runs (12 atoms, 8 bands): from 4 s (63 irreducible k-points) to 36 s (2,394 irreducible k-points) on 4 vCPUs (AMD EPYC), summing to 59 s.", "Together these used 80 vCPU-minutes."]}}